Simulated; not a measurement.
{"formula": "NaCN", "space_group": "Pmmn", "property": "band gap under pressure", "method": {"name": "r²SCAN, from cells of slightly less and more volume with the shape and atoms relaxed, at 0 K", "program": "dft", "known_error": "In our tests of r²SCAN on nine mostly stiff crystals without moments, the gap's dE/d ln V was on average 1.0 eV from the measured one and its dE/dP 7 meV per GPa, though a soft crystal's error per GPa can be many times that."}, "notes": ["The remaining notes are on the crystal's structure and ground state.", "The gap in r²SCAN is typically 20 to 30% too narrow, by our tests."], "caution": "Some of these results are doubtful; see the notes after them.", "structure": {"origin_choice": 2, "cell": {"a": 3.604, "b": 5.392, "c": 4.853}, "sites": [["Na", "2a", 0.25, 0.25, 0.2147], ["C", "2b", 0.25, 0.75, 0.3768], ["N", "2b", 0.25, 0.75, 0.1361]], "relaxed_in": "r²SCAN", "starting_structure": "a calculated one from the Materials Project"}, "values": {"gap_slope_with_pressure_meV_per_GPa": null, "gap_slope_with_log_volume_eV": null, "least_direct_gap_slope_with_log_volume_eV": -0.26, "hydrostatic_bulk_modulus_GPa": 24.6}, "ground_state": {"method": "r²SCAN", "program": "dft", "energy_above_hull_meV_per_atom": 191, "band_gap_eV": 5.67, "magnetic_order": "none"}, "notes_on_the_results": {"notes": ["With 2% less and more volume (steps of 0.02 in ln V), and the shape and atoms relaxed, the pressure changes by +0.52 and −0.47 GPa, which is a bulk modulus of 24.6 GPa. Each 1% of volume changes a by 0.39%, b by 0.47% and c by 0.15%.", "The r²SCAN gap changes by −24 meV when squeezed and by +13 meV when stretched. Those make no single slope. The squeezed side alone gives a dE/d ln V of 1.19 eV and the stretched side 0.67, and neither counts as a result.", "The least direct gap changes by +5 meV when squeezed and by −5 meV when stretched, so its dE/d ln V is −0.26 eV and its dE/dP is 10.8 meV per GPa.", "A slope of under 1 eV in the volume is within the method's error, so even its sign is unsure.", "The remaining notes are on the crystal's structure and ground state.", "Learned potentials relaxed some other structures of this formula and put them higher, and DFT didn't calculate them, so one may still be lower."]}, "run_times": {"this_property": ["r²SCAN relaxation in a fixed cell, 6 runs (6 atoms, 400 k-points): from 12 s (3 steps) to 21 s (5 steps) on 4 vCPUs (AMD EPYC), summing to 95 s.", "r²SCAN single point with band energies, 3 runs (6 atoms, 120 k-points): from 5 s to 7 s (both of those: bands at 75 k-points) on 4 vCPUs (AMD EPYC), summing to 19 s.", "Together these used 7.6 vCPU-minutes."]}}